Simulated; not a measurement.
{"material": "amorphous Ge₂₃Sb₁₁Se₆₆", "nominal_atomic_percent": {"Ge": 23.0, "Sb": 11.0, "Se": 66.0}, "how_its_cells_were_made": "A learned potential (a NEP) cooled 6 melts of about 100 atoms (starting temperature 1200 K) at 0.7 K/ps, under 0.3 GPa, and another, PET-MAD, annealed them. VASP, in r²SCAN+rVV10 without spin, then relaxed each glass's atoms and volume at 0 K. The melts were cooled under a load, which was chosen to bring six trial glasses near their measured densities. So fast a quench leaves more disorder than a real glass has, and the composition may really crystallise or unmix.", "cell": "Number 1 of 6. One cell's values scatter about the glass's.", "atoms_in_the_cell": {"Ge": 23, "Sb": 10, "Se": 65}, "structure": {"method": "A learned potential's quench, last relaxed in r²SCAN+rVV10 by our DFT code.", "cubic_cell_side_angstrom": 14.49, "positions_angstrom": {"Ge": [[14.35, 3.65, 3.78], [13.52, 10.6, 4.38], [4.85, 3.36, 10.04], [0.84, 6.34, 13.22], [5.45, 7.53, 2.18], [7.45, 14.01, 2.62], [13.92, 5.08, 10.21], [10.02, 10.09, 11.2], [7.54, 1.19, 5.26], [4.63, 10.36, 7.01], [5.55, 0.86, 14.25], [11.59, 0.83, 12.21], [7.22, 11.4, 9.42], [10.94, 5.02, 3.05], [14.1, 12.43, 7.68], [0.41, 4.59, 7.25], [14.15, 13.6, 12.56], [8.35, 6.82, 1.2], [7.75, 2.87, 7.92], [2.99, 8.97, 0.01], [1.65, 9.94, 6.15], [10.48, 12.0, 3.27], [10.49, 8.54, 4.71]], "Sb": [[2.6, 1.63, 2.12], [2.02, 1.17, 6.07], [2.3, 12.21, 14.03], [10.09, 11.81, 7.0], [8.88, 2.85, 12.24], [6.28, 9.14, 12.81], [4.01, 6.47, 10.85], [10.75, 5.4, 6.96], [5.29, 7.17, 5.81], [12.53, 7.86, 12.61]], "Se": [[9.88, 1.1, 10.61], [6.06, 2.81, 6.23], [4.37, 14.33, 12.39], [11.05, 2.54, 13.71], [2.5, 3.69, 6.67], [2.91, 1.99, 9.72], [3.82, 6.72, 3.7], [13.71, 0.98, 11.19], [6.74, 1.9, 9.86], [0.59, 6.49, 8.66], [13.48, 3.29, 8.66], [6.45, 9.56, 5.78], [11.85, 13.11, 13.17], [8.83, 4.82, 8.67], [12.5, 11.11, 2.31], [0.46, 8.12, 11.71], [12.58, 3.55, 2.2], [3.91, 1.07, 4.24], [7.48, 7.3, 3.38], [5.55, 13.48, 1.25], [9.44, 4.76, 1.16], [3.16, 11.71, 5.76], [8.12, 13.23, 8.3], [12.23, 9.95, 10.72], [4.87, 11.22, 9.17], [6.26, 7.71, 10.66], [1.04, 10.09, 0.59], [14.28, 1.49, 4.7], [11.66, 7.29, 3.04], [6.21, 6.4, 0.17], [4.85, 4.36, 12.17], [3.72, 9.79, 12.38], [1.06, 13.86, 8.62], [4.75, 9.69, 1.53], [9.28, 12.09, 12.26], [0.85, 9.09, 4.1], [10.84, 13.45, 5.08], [9.29, 1.38, 6.89], [14.39, 12.6, 5.28], [7.95, 1.8, 3.02], [0.26, 10.1, 8.06], [4.54, 2.74, 0.76], [9.23, 7.45, 6.36], [0.58, 14.08, 0.18], [2.64, 1.37, 11.96], [6.94, 11.72, 11.82], [9.15, 8.17, 12.56], [6.94, 13.38, 4.88], [13.91, 5.45, 5.27], [3.26, 8.3, 7.24], [11.9, 12.89, 8.51], [4.87, 5.28, 8.65], [1.21, 12.08, 11.67], [9.43, 8.81, 0.37], [8.75, 9.58, 9.23], [12.15, 9.56, 6.05], [10.0, 3.95, 4.94], [11.84, 5.86, 10.98], [7.87, 1.1, 13.93], [1.0, 4.37, 11.88], [9.29, 12.99, 1.48], [9.07, 10.13, 3.64], [13.62, 6.37, 0.23], [1.79, 4.08, 2.49], [2.96, 6.59, 14.36]]}}, "density": {"method": "The volume that VASP's r²SCAN+rVV10 gave after the learned potential's quench.", "known_error": "It was about 4% under the measured density in 32 chalcogenide glasses and films.", "g_per_cm3": 4.38}, "thermal_conductivity": {"method": "Calculated by the harmonic theory of Allen and Feldman, in r²SCAN+rVV10 without spin, by our plane-wave PAW DFT code. That relaxed the cell's atoms again at its volume, to 0.003 eV/Å, and found its force constants by perturbation theory, at 300 eV and Γ. They were interpolated to 4×4×4 wavevectors. The long-ranged forces of the Born charges are left out in this cell, where the filled and empty levels at that k-point, which may be a defect's, lie within 0.5 eV, and the levels there are smeared by 0.05 eV. A mode's diffusivity sums its couplings to the others by the heat flux, and we gave that sum's delta function a Gaussian's standard deviation of 0.39 meV, which is four spacings of the lower half of the modes. The modes have Bose–Einstein statistics, and the structure is frozen at every temperature. Anharmonicity, the long free paths of sound waves, any electrons' heat and a film's interfaces are left out.", "known_error": "It usually reads low, and it failed its check on changes. For about 35 chalcogenide glasses and films at room temperature, it gave a median of about 0.75 of the measured value, and 0.6 to 1.15 for eight in ten. Most bulk selenides read about 0.7, as did Ge₂Sb₂Te₅, the best-measured film, while one laboratory's films and two Te-rich glasses mostly read high. It followed the changes among bulk Ge–Ga–Se glasses, but among like tellurides it did worse than assuming none. Other temperatures are unchecked, and many such glasses soften or crystallise below 600 K.", "cautions": ["Some of these results are doubtful; see the notes after them."], "at_300_k_w_per_m_k": 0.142, "along_x_y_and_z_at_300_k_w_per_m_k": [0.181, 0.109, 0.135], "by_temperature_w_per_m_k": {"100 K": 0.127, "150 K": 0.135, "200 K": 0.139, "250 K": 0.14, "300 K": 0.142, "400 K": 0.143, "500 K": 0.143, "600 K": 0.143}, "notes_on_the_results": {"cautions": ["In this cell, some interpolated modes away from Γ are imaginary, and are left out."]}}, "run_times": ["r²SCAN+rVV10 relaxation, perturbation theory and Allen–Feldman sums in our DFT code (98 atoms): 899 s on 16 vCPUs (AMD EPYC)."]}